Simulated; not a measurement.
{"fragment": "MoO2(CH3)Br", "formula": "MoCH3O2Br", "face": "Mo(321)", "about": "Part of a network of reactions for the thermal atomic layer deposition of Mo on itself. The slab was cut from the crystal at rev-vdW-DF2's lattice (a = 3.149 Å), and is 8.2 Å thick, with its lowest 45% of atoms held. It has narrow (110) terraces, between close-packed steps. In rev-vdW-DF2's tests of this slab with Cl, CO and an adatom, a finer k-mesh than the energies' moved an energy of adsorption by up to 0.02 eV (0.9%), a wider cell (where the site was the same) by 0.010 eV (0.5%), and more held layers by 0.007 eV (0.4%), where the percentages are of those energies' mean size.", "method": "Plane-wave PAW DFT. rev-vdW-DF2 made the structures and vibrations, from starts that learned potentials proposed, and r²SCAN+rVV10, optB88-vdW and RPBE are single points on those structures. optB88-vdW is close kin to rev-vdW-DF2, so their agreement shows little, and RPBE has no dispersion, so it binds large fragments too weakly. A star marks what is adsorbed. Each fragment is alone in its cell on a clean face, where a film that grows is crowded and rough. Energies are electronic, with no zero-point energy unless they say so. The slab is Mo66, with its lowest 30 atoms held, in a cell of 1.11 nm² by 25 Å, with a dipole correction. Its k-mesh is 2×2 shifted for structures and 3×3 for energies, which are extrapolated from a Gaussian smearing of 0.2 eV. Each energy had a search for lower electronic states. rev-vdW-DF2's also tested for a magnet, and the other methods have spin only where it found one. Free molecules and solids were relaxed in rev-vdW-DF2 too, in cells and meshes of their own, and each method has one cutoff for them and the slab. Atoms count as bonded within 1.22 times the sum of their covalent radii plus 0.1 Å, and hollows of different stacking aren't told apart. Wavenumbers are with the slab held still, so by the reduced mass the stretch of a bond to one of its atoms is too low, by up to about half where that atom is much the lighter.", "search": "The learned potential PET-MAD relaxed 112 starts, which were made by docking it at random sites. It then tried 96 changes to the lowest. Another learned potential relaxed 144 more starts. DFT relaxed 5 of the proposed structures.", "known_errors": ["Against 9 binding energies of H, O and small molecules on Ru, Rh and Ir, derived from measurements, the mean absolute error was 0.33 eV (29% of the mean size) in rev-vdW-DF2, 0.49 (43%) in r²SCAN+rVV10, 0.33 (29%) in optB88-vdW and 0.29 (25%) in RPBE. In rev-vdW-DF2, all of them were too strong. RPBE's error is mostly that of NH₃ and two alkanes, which it binds too weakly or not at all. In rev-vdW-DF2, 7 differences between them of over 0.2 eV (0.61 on average) were 25% off, and 100% had the right sign. So rev-vdW-DF2 missed our pass mark (0.2 eV and 25%, with differences under 50% off and 85% right in sign). Trends between faces are barely tested. No measured case had a halogen, a precursor or a large ligand, or was on Mo or a compound.", "In all 26 whole reactions that were checked against tabulated enthalpies (of metal halides, carbonyls and RuO₄), all four methods put the way from the gaseous precursor to the film too far uphill, by a mean 1.6 to 1.9 eV a molecule (47% to 57% of the mean size). Their spread doesn't show this error, and how it's shared among the steps is unknown.", "A random 75 early fragments were searched again, about three times as hard and from another seed. In rev-vdW-DF2 that found a state over 0.1 eV lower (3% of a mean formation energy) in 6 of them, by at most 0.8 eV. The larger ones among them had had about 50 to 65 starts on PET-MAD, where later ones have 112."], "first_starts_that_became_something_else_on_PET-MAD": {"MoO2(CH3)* + Br*": 36, "MoO(CH3)* + Br* + O*": 4, "MoO2Br* + CH3*": 2, "MoO2* + CH3* + Br*": 2, "others": 2}, "formation_energy_eV": {"reaction": "Mo(solid) + HBr(g) + CH4(g) + 2 H2O(g) → MoO2(CH3)Br* + 3 H2(g)", "rev-vdW-DF2": -4.78, "r²SCAN+rVV10": -5.17, "optB88-vdW": -4.95, "RPBE": -2.9, "range": "2.27 eV, 51% of their mean size (0.39 eV without RPBE)", "signs": "agree"}, "in_rev-vdW-DF2": {"bonded": "Mo to 6 Mo; Br to 1 Mo; C to 1 Mo; H to 1 Mo; O to 3 Mo; O to 2 Mo", "bonds_to_the_slab_Å": {"Mo1–Mo(s)": [2.61, 2.66, 2.75, 2.92, 3.13, 3.2], "Br2–Mo(s)": [2.66], "C3–Mo(s)": [2.41], "H5–Mo(s)": [2.11], "O7–Mo(s)": [2.06, 2.15, 2.21], "O8–Mo(s)": [1.98, 2.1]}, "own_bonds_Å": {"Mo1–Br2": 2.61, "Mo1–C3": 2.18, "C3–H4": 1.1, "C3–H5": 1.15, "C3–H6": 1.1, "Mo1–O7": 2.15, "Mo1–O8": 2.07}, "bader_charge_e": -2.14, "bader_charges_e": {"Mo1": 1.01, "Br2": -0.51, "C3": -0.48, "H4": 0.03, "H5": -0.05, "H6": 0.03, "O7": -1.11, "O8": -1.07}, "work_function_eV": {"clean": 4.45, "with_it": 4.45}, "d_band_centre_of_the_bonded_atoms_when_clean_eV": -0.19, "largest_move_of_a_slab_atom_Å": 0.17, "wavenumbers_cm-1": "51 87 124 154 165 177 192 221 279 284 299 376 408 451 486 526 556 657 1201 1251 1371 2373 2910 2985", "poses_and_their_eV_above_it_on_the_structures_mesh": [["Mo to 6 Mo; Br to 1 Mo; C to 1 Mo; H to 1 Mo; O to 3 Mo; O to 2 Mo", 0.0], ["Mo to 6 Mo; Br to 2 Mo; O to 2 Mo; O to 3 Mo", 0.05], ["Mo to 6 Mo; Br to 2 Mo; C to 1 Mo; H to 1 Mo; O to 2 Mo; O to 3 Mo", 0.05], ["Mo to 4 Mo; Br to 3 Mo; O to 2 Mo (×2)", 0.19]], "structure_Å": "Mo1 0.00 0.00 0.91; Br2 -0.85 2.29 1.86; C3 1.98 0.44 1.73; H4 1.66 1.01 2.62; H5 2.84 1.09 1.35; H6 2.44 -0.51 2.03; O7 0.78 -1.99 0.73; O8 -1.76 -0.90 1.55; Mo(s) 1.10 -1.42 -1.38; Mo(s) -0.96 0.42 -1.47; Mo(s) 0.01 2.81 -0.61; Mo(s) 2.06 1.03 -0.61; Mo(s) -3.02 -0.31 0.15; Mo(s) -1.15 -2.23 0.04; Mo(s) 1.07 -4.01 0.04"}, "doubts": ["Some of these results are doubtful; see the notes after them."], "notes_on_the_results": {"doubts": ["In DFT 1 of its 5 starts didn't stay whole, and the lowest of those became MoO2(CH3)* + Br*, so this minimum may be a high and short-lived one, whose energy is no guide to how strongly the face binds it."]}, "run_times": ["a search for a fragment's poses with the learned potential PET-MAD (74 atoms): 456 s on 16 vCPUs (AMD EPYC).", "relaxations with a learned potential, and not DFT (74 atoms): 35 s on one shared H100.", "rev-vdW-DF2 relaxation of a slab, 6 runs (66 to 74 atoms): 29 to 411 s each on 16 vCPUs (AMD EPYC, Intel Xeon).", "rev-vdW-DF2 single point on a slab, with a search for lower electronic states, 4 runs (66 to 74 atoms): 16 to 1,082 s each on 16 vCPUs (AMD EPYC, Intel Xeon).", "r²SCAN+rVV10 single point on a slab, with a search for lower electronic states, 2 runs (66 to 74 atoms): 117 to 172 s each on 16 vCPUs (AMD EPYC).", "optB88-vdW single point on a slab, with a search for lower electronic states, 2 runs (66 to 74 atoms): 36 to 89 s each on 16 vCPUs (AMD EPYC, Intel Xeon).", "RPBE single point on a slab, with a search for lower electronic states, 2 runs (66 to 74 atoms): 34 to 57 s each on 16 vCPUs (AMD EPYC).", "rev-vdW-DF2 force constants of an adsorbate by finite differences in the DFT code, 2 runs (74 atoms): 393 to 500 s each on 16 vCPUs (AMD EPYC, Intel Xeon)."]}